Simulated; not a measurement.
{"formula": "Na3Bi2InS6", "space_group": "C2/m", "property": "refractive index and optical absorption", "method": {"name": "r²SCAN by independent particles, moved to HSE06's gap, without excitons, local fields, phonons or spin–orbit coupling", "program": "dft", "known_error": "In our tests on 54 crystals with direct gaps over 1.2 eV, it missed the refractive index measured below the gap by 3% on average, while Abbe numbers were about a quarter too high, and absorption near the edge was often only half the measured."}, "notes": ["If p, d or f levels of Bi form a band edge, spin–orbit coupling mixes them, which can brighten a weak or forbidden transition, though not one that parity forbids.", "The onsets share the error of HSE06's gap. In our tests on 56 compounds of Tl, Pb or Bi, HSE06 without spin–orbit coupling missed the measured gap by 0.5 eV on average, and was usually too wide.", "Coordinates of k are in the reciprocal axes of the conventional cell.", "The remaining notes are on the crystal's structure and ground state.", "Without spin–orbit coupling, the gap in r²SCAN of a compound of Pb, Bi or Po can be far wider than the real one, as it is in PbTe and Bi₂Te₃.", "With spin–orbit coupling a gap in r²SCAN is usually too narrow, so it needn't be nearer the real one than the gap without."], "caution": "Some of these results are doubtful; see the notes after them.", "values": {"refractive_index_at_long_wavelengths": 2.71, "electronic_permittivity": 7.35, "refractive_index_at_589_nm": 2.98, "refractive_index_at_589_nm_by_polarisation": {"perpendicular to the ab plane": 2.77, "along b": 3.07, "along a": 3.07}, "birefringence_at_long_wavelengths": 0.215, "birefringence_at_589_nm": 0.303, "abbe_number": null, "onset_of_direct_absorption_at_1_per_μm_eV": 2.92, "onset_above_band_gap_eV": 0.52, "onset_of_direct_absorption_at_10_per_μm_eV": 3.29, "direct_absorption_at_589_nm_per_μm": 0, "efficiency_of_an_ideal_solar_cell_0.5_μm_thick_by_direct_absorption_percent": 4.7}, "structure": {"cell": {"a": 6.888, "b": 11.943, "c": 7.091, "beta": 108.96}, "sites": [["Na", "2a", 0, 0, 0], ["Na", "4g", 0, 0.3304, 0], ["Bi", "4h", 0, 0.1664, 0.5], ["In", "2d", 0, 0.5, 0.5], ["S", "4i", 0.2616, 0, 0.7301], ["S", "8j", 0.2359, 0.3419, 0.7325]], "relaxed_in": "r²SCAN", "starting_structure": "a calculated one from the Alexandria database"}, "ground_state": {"method": "r²SCAN", "program": "dft", "energy_above_hull_meV_per_atom": 10, "magnetic_order": "none"}, "notes_on_the_results": {"notes": ["Every transition is moved up by 0.34 eV, which makes the least direct gap 2.67 eV, as in HSE06. The band gap in HSE06 is 2.40 eV, and without phonons nothing is absorbed between the two.", "The transition across r²SCAN's least direct gap, at a point near k = (0.02, 0, 0.24), is forbidden or nearly so: its Kane energy 2|p|²/m is under 0.01 eV. The first transition at that point whose mean Kane energy is 1 eV or more lies 0.68 eV higher.", "The polarisations' onsets lie close together: their spread, from where one reaches 1 per μm to where all do, is 0.08 eV.", "Up to 10 eV, the mean ε₂, smoothed by 0.1 eV, has peaks of 18 at 4.6 eV and 5.2 at 7.3 eV.", "The mean index rises by 0.2578 from 656 to 486 nm, for an Abbe number of 7.7, which doesn't count, since the crystal absorbs at or near those wavelengths.", "Sunlight (AM1.5G) offers 7.5 mA/cm² above the band gap of 2.40 eV, of which a film 500 nm thick on a mirror, with no reflection at its front, absorbs 2.4 by direct transitions. With only the radiative loss of a perfect absorber with that gap, a film's efficiency would be 4.7%.", "Spin–orbit coupling, which is left out, narrows the least direct gap by 0.54 eV, and may move the onsets by as much. A solar cell's efficiency could be far from this one."]}, "run_times": {"this_property": ["HSE06 single point with band energies (12 atoms, 36 k-points, bands at 8 k-points): 21 s on 16 vCPUs (AMD EPYC).", "r²SCAN single point with independent-particle optics (12 atoms, 4×4×4 k-mesh, 105 bands, k·p interpolation between the k-points): 62 s on 4 vCPUs (AMD EPYC).", "r²SCAN single point with independent-particle optics (12 atoms, 4×4×4 k-mesh, 1 k-point for the optics, 21 empty bands): 18 s on 4 vCPUs (AMD EPYC).", "Together these used 11 vCPU-minutes."]}}